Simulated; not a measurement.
{"formula": "Sb", "space_group": "Pm-3m", "property": "surface energy and work function", "of": {"face": "(2 1 0)", "termination": "half a plane of Sb, with Sb at 1.37 Å beneath it as cut"}, "method": {"name": "r²SCAN+rVV10 on a slab", "program": "dft", "known_error": "In our r²SCAN tests, work functions were 0.2 eV too low on average and up to 0.7 (37 faces of 16 crystals), and five elements' mean surface energies within 21% of measurement; compounds' are untested."}, "notes": ["The surface stress is rough: in our test on one face of a metal, it went from 0.8 to 1.9 N/m with the mesh and the thickness.", "The cut leaves half of one plane on each side, and a face that ends in a whole plane can have very different values. The measurements needn't be of this ending.", "The cut breaks 14.2 Sb–Sb (3.07 Å) bonds per nm², for the two new faces together.", "The slab is bare and stoichiometric. A learned potential (PET-OMat) chose its cut and starting positions, from which r²SCAN+rVV10 relaxed it. A reconstruction may have been missed, and no other thickness was tried.", "The values leave out spin–orbit coupling.", "The remaining notes are on the crystal's structure and ground state.", "A measured crystal that otherwise matches it is reported with a distortion to a lower symmetry, which the calculated one lacks.", "A real form can lie above another if it is made at high pressure or temperature. DFT can also misrank two forms, as r²SCAN puts rutile above anatase, and hcp Co above bcc."], "caution": "The crystal's structure or ground state is in some doubt; see the notes after the results.", "structure": {"cell": {"a": 3.072}, "sites": [["Sb", "1a", 0, 0, 0]], "relaxed_in": "r²SCAN+rVV10", "starting_structure": "a calculated one from the Materials Project", "slab": {"atoms": 22, "thickness_A": 15.1, "surface_cell": {"a": 3.07, "b": 13.74, "gamma": 90.0}}}, "values": {"surface_energy_J_per_m2": 0.49, "work_function_eV": 4.41, "tensile_surface_stress_averaged_over_directions_N_per_m": 0.1, "outer_atoms_move_out_from_slab_middle_A": {"Sb": -0.08}}, "measured": ["The measured work function is 4.6 eV, from the energies of photoelectrons, on a crystalline evaporated film, for the crystal whose published structure has space group R-3m (Apker et al., Physical Review, 1949).", "A measured value depends on the face, and on how clean and flat the surface was.", "Measured on Sb (amorphous): work function 4.55 eV.", "Measured on Sb (R-3m): work function 4.7 eV.", "Measured on Sb (R-3m): work function 4.56 eV (mean of literature values, surface cleanliness less certain)."], "ground_state": {"method": "r²SCAN+rVV10", "program": "dft", "energy_above_hull_meV_per_atom": 46, "magnetic_order": "none"}, "notes_on_the_results": {"notes": ["Another cut of this face gives 0.52 J/m².", "The remaining notes are on the crystal's structure and ground state.", "Another structure of this formula, a measured one (COD 9009655) in space group R-3m, whose strongest bonds, judged by their lengths, form layers, lies 45 meV per atom below the crystal."]}, "run_times": {"this_property": ["The learned potential PET-OMat, first guess at the structure, which DFT may not use (1 atom): 7 s on 4 vCPUs (AMD EPYC).", "The learned potential PET-OMat, screening and relaxations of candidate slabs, 3 runs (at most 112 atoms): from 18 s (1 face) to 31 s (7 faces) on 16 vCPUs, summing to 79 s.", "r²SCAN+rVV10 relaxation in a fixed cell (5 atoms, 144 k-points, cell with vacuum, 4 steps): 7 s on 4 vCPUs (AMD EPYC).", "r²SCAN+rVV10 relaxation in a fixed cell, 4 runs (cell with vacuum): from 8 s (7 atoms, 108 k-points, 4 steps) to 43 s (22 atoms, 36 k-points, 5 steps) on 16 vCPUs, summing to 96 s.", "r²SCAN+rVV10 single point, 7 runs: from 8 s (5 atoms, 324 k-points, cell with vacuum) to 25 s (7 atoms, 234 k-points, cell with vacuum) on 4 vCPUs, summing to 2.0 min.", "r²SCAN+rVV10 single point, 3 runs (cell with vacuum): from 12 s (11 atoms, 144 k-points) to 40 s (22 atoms, 72 k-points) on 16 vCPUs, summing to 80 s.", "Together these used 77 vCPU-minutes.", "These runs were for 5 cuts of its faces together."]}}